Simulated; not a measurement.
{"formula": "AgCuAl2O4", "space_group": "P-6m2", "property": "large polarons", "method": {"name": "r²SCAN, by Fröhlich's model and Feynman's solution of it, from the band masses, the Born charges and the vibrations at Γ", "program": "dft", "known_error": "In our tests on six simple semiconductors and halides, the electrons' coupling lay within 20% of the value that follows from measurements in five (listed by Devreese, arXiv:cond-mat/0004497) and was half of it in CuCl (whose measured phonon we took from memory), and holes, edges of d or f bands and compounds of Pb, Bi or Po weren't tested."}, "notes": ["Masses are in electron masses, at the polar phonons' energy from each band edge, and α is the Fröhlich coupling. The model leaves out short-range forces, which can trap a carrier whatever its α.", "The remaining notes are on the crystal's structure and ground state.", "r²SCAN binds monovalent Cu in oxides too weakly against divalent Cu and the metal, by about 0.1 eV for each Cu atom in our test against measurement. So it makes Cu₂O unstable against CuO and Cu, though the real one is stable.", "r²SCAN puts Cu's and Ag's filled d levels too high, so such a compound's gap is typically 0.8 to 1.5 eV too narrow, and can close."], "caution": "Some of these results are doubtful; see the notes after them.", "values": {"electron_frohlich_coupling": 1.17, "electron_polaron_binding_meV": 84, "electron_polaron_mass_m_e": 1.1, "hole_frohlich_coupling": 3.15, "hole_polaron_binding_meV": null, "hole_polaron_mass_m_e": null, "mean_longitudinal_polar_phonon_meV": 72}, "structure": {"cell": {"a": 2.864, "c": 11.775}, "sites": [["Ag", "1a", 0, 0, 0], ["Cu", "1d", "1/3", "2/3", 0.5], ["Al", "2i", "2/3", "1/3", 0.2606], ["O", "2g", 0, 0, 0.1794], ["O", "2h", "1/3", "2/3", 0.3421]], "relaxed_in": "r²SCAN", "starting_structure": "a calculated one from the Open Quantum Materials Database"}, "ground_state": {"method": "r²SCAN", "program": "dft", "energy_above_hull_meV_per_atom": 26, "magnetic_order": "none"}, "notes_on_the_results": {"notes": ["ε∞ is 5.30 and ε₀ is 9.58, and 1/ε∞ − 1/ε₀, as a mean over directions, is 0.0839. The longitudinal polar modes that screen most lie between 66 and 103 meV.", "Electrons, at Γ: the conductivity mass is 0.84, and α uses ⟨√m⟩² = 0.92. Summed over the polar modes, α is 1.17, and with a mean phonon of 71 meV the length √(ħ/2mω) is 7.6 Å. The polaron is bound by 83.8 meV, and its mass is 1.1. With the band's anisotropy, the coupling is taken to add to the polaron's mass as α = 1.29 would in a round band. By direction and band, the masses run from about 0.46 to 1.4 or more, so one mass stands for them only roughly.", "Holes, at H: the conductivity mass is 5.4, and α uses ⟨√m⟩² = 7.2. Summed over the polar modes, α is 3.15, and with a mean phonon of 75 meV the length √(ħ/2mω) is 2.7 Å. The polaron is bound by 247 meV, and its mass is 13. With the band's anisotropy, the coupling is taken to add to the polaron's mass as α = 3.86 would in a round band. By direction and band, the masses run from about 4.1 to 25 or more, so one mass stands for them only roughly. The polaron's binding and mass count as no value, and α is rough, since the length is too short for a model that treats the crystal as a continuum.", "With so narrow a calculated gap, ε∞ and a light band's mass can be far off, and the polarons' values with them."]}, "run_times": {"this_property": ["r²SCAN DFPT Γ-point phonons, permittivity and Born charges with their ground state (8 atoms, 300 k-points, 400-point k-mesh for the field's response in a reduced basis): 1.9 min on 16 vCPUs (Intel Xeon).", "r²SCAN single point with band energies, 5 runs (8 atoms, 128 k-points): from 6 s (bands at 1 k-point) to 9 s (bands at 57 k-points) on 4 vCPUs, summing to 38 s.", "Together these used 34 vCPU-minutes."]}}